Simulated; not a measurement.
{"formula": "CsK2F3", "space_group": "P-3m1", "property": "band gap", "method": {"name": "HSE06, without phonons or spin–orbit coupling, but for the values that name the coupling", "program": "dft"}, "structure": {"cell": {"a": 3.918, "c": 9.649}, "sites": [["Cs", "1a", 0, 0, 0], ["K", "2d", "1/3", "2/3", 0.3477], ["F", "1b", 0, 0, 0.5], ["F", "2d", "1/3", "2/3", 0.8048]], "relaxed_in": "r²SCAN", "starting_structure": "a calculated one from the Open Quantum Materials Database"}, "values": {"band_gap_eV": 7.87, "gap_type": "indirect", "valence_top_at": "M", "conduction_bottom_at": "Γ", "least_direct_gap_eV": 7.91, "least_direct_gap_at": "Γ", "band_gap_with_spin_orbit_eV": 7.85}, "ground_state": {"method": "r²SCAN", "program": "dft", "energy_above_hull_meV_per_atom": 20, "band_gap_eV": 6.66, "magnetic_order": "none"}, "notes_on_the_results": {"notes": ["The gap with spin–orbit coupling is HSE06's, less the 0.02 eV that the coupling takes from the gap in r²SCAN on this structure."], "on_the_method": {"known_error": "In our tests on 19 halides to which it gave over 6 eV, HSE06 was 2 eV narrower than the measured gap on average."}}, "run_times": {"this_property": ["HSE06 single point with band energies (6 atoms, 50 k-points, bands at 4 k-points): 9 s on 16 vCPUs (Intel Xeon).", "r²SCAN+SOC single point with band energies (6 atoms, 72 k-points, with a search for the band edges over many further k-points): 13 s on 16 vCPUs (Intel Xeon).", "Together these used 5.9 vCPU-minutes.", "Of these, the runs added for a study of the band edges with spin–orbit coupling (methods run: r²SCAN+SOC) used 3.5 vCPU-minutes.", "A calculation may also rest on runs that weren't added for it."]}}